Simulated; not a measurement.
{"formula": "NaSnMoF6", "space_group": "P-31c", "property": "relaxed structure and formation energy", "method": {"name": "r²SCAN+U (U = 2.7 eV on Mo)", "program": "dft", "known_error": "On oxides and halides with a U in our tests, it missed measured formation enthalpies by 0.03 eV per atom and volumes by 1% on average. Its competing phases and elements may have used any of our builds. Put on one zero, their energies agreed within 0.13 meV per atom in nine of ten, but about one magnetic run in fifty ended in another state."}, "notes": ["A learned potential took the relaxation's first steps, and DFT finished it. No distortion of lower symmetry was looked for, except any that an order of spins or orbitals brings, so the crystal may be unstable against one.", "The values with spin–orbit coupling rest on a further run, with no atom moved and the spins started along c. All the others leave it out.", "The hull is built from a list of measured and predicted phases of these elements, in the same method. Most of those were relaxed by a learned potential and then loosely by DFT, which in a few left the potential's cell as it was.", "The energies of the metals with a U, and of O₂, F₂ and Cl₂, each have a shift that is fitted to measured formation enthalpies.", "In our tests on fluorides of Cr and Co, the method favoured the metal's higher valence by about 0.2 eV per metal atom, which bears on the energy above the hull.", "The formation energy is relative to bcc Na, grey Sn, Mo's fitted energy and F₂'s fitted energy.", "Our list of phases has no other structure of this formula, so none was compared.", "The gap in r²SCAN+U may be too narrow, but a U on Mo or W can also open a gap in a crystal that is really a metal.", "r²SCAN+U can choose the wrong magnetic order, or give one to a crystal that really has none."], "caution": "Some of these results are doubtful; see the notes after them.", "values": {"formation_energy_eV_per_atom": -2.686, "energy_above_hull_meV_per_atom": 53, "band_gap_eV": 3.59, "gap_is_direct": false, "least_direct_gap_eV": 3.77, "density_g_per_cm3": 4.2, "volume_Å3_per_atom": 15.46, "magnetic_order": "ferromagnetic", "kind_of_order_is_decided_in_this_method": false, "net_moment_μB_per_formula_unit": 3.0, "formation_energy_with_spin_orbit_eV_per_atom": -2.681, "band_gap_with_spin_orbit_eV": 3.54, "dimensions_of_bonding": 3, "is_polar": false, "nearest_neighbours_Å": {"Mo–F": 2.07, "Na–F": 2.27, "Sn–F": 2.41}, "neighbours": {"Na": "6 F at 2.27 Å [NaF₆ octahedron, angles 77 to 98°]", "Sn": "6 F at 2.41 Å [SnF₆ octahedron]", "Mo": "6 F at 2.07 Å [MoF₆ octahedron, angles 86 to 94°]", "F": "1 Mo at 2.07 Å, 1 Na at 2.27 Å and 1 Sn at 2.41 Å"}, "shortest_distances_of_other_pairs_Å": {"Na–Mo": 3.3}, "lowest_mixture_of_other_formulas": [{"formula": "NaSn2F5", "space_group": "P4_2/nbc", "share_of_atoms": 0.444, "formation_energy_eV_per_atom": -2.597, "structure_is_from": "the Materials Project"}, {"formula": "NaMoF4", "space_group": "P2_1/c", "share_of_atoms": 0.333, "formation_energy_eV_per_atom": -2.89, "structure_is_by_analogy": true}, {"formula": "MoF3", "space_group": "R-3c", "share_of_atoms": 0.222, "formation_energy_eV_per_atom": -2.795, "structure_is_from": "the Materials Project"}], "energy_above_that_mixture_meV_per_atom": 53}, "structure": {"cell": {"a": 5.719, "c": 9.827}, "sites": [["Na", "2c", "1/3", "2/3", 0.25], ["Sn", "2b", 0, 0, 0], ["Mo", "2d", "2/3", "1/3", 0.25], ["F", "12i", 0.027, 0.3637, 0.636]], "relaxed_in": "r²SCAN+U (U = 2.7 eV on Mo)", "before_relaxation": {"source": "a calculated one from the Alexandria database", "space_group": "P-31c", "cell": {"a": 5.804, "c": 10.047}, "sites": [["Na", "2c", "1/3", "2/3", 0.25], ["Sn", "2b", 0, 0, 0], ["Mo", "2d", "2/3", "1/3", 0.25], ["F", "12i", 0.0282, 0.3618, 0.6357]]}}, "notes_on_the_results": {"notes": ["The lowest orders that were compared lie within 1 meV per magnetic atom of each other, so in this method the crystal would order only below about 10 K, if at all, unless other pairs of spins couple more strongly.", "Through its 6 F, Na shares edges with 3 Mo, and corners with 6 Sn. Through its 6 F, Sn shares corners with 6 Na and 6 Mo. Through its 6 F, Mo shares edges with 3 Na, and corners with 6 Sn.", "The magnetic order is undecided, since the lowest states are too close to rank with confidence.", "The gap depends on the order: in r²SCAN+U and on the same k-points, another state, with opposed spins and no net moment, has a gap that is 0.26 eV wider.", "Occupations of the d shells' natural orbitals, out of 1 for each spin, with U = 2.7 eV on Mo: Mo, majority 0.99 × 2, 0.98, 0.23 × 2 and minority 0.20 × 2, 0.09 × 2, 0.08.", "The band gap is indirect, from a point near k = (0.67, −0.33, 0.29) to Γ. Both edges of the gap belong to the majority spin. The least direct gap within one spin lies at M. Here k is in the reciprocal axes of the conventional cell."]}, "run_times": {"relaxation_and_ground_state": ["The learned potential PET-MAD, first guess at the structure, which DFT may not use (18 atoms): 14 s on 4 vCPUs (Intel Xeon).", "r²SCAN+U single point, 3 runs (18 atoms, spin-polarised): from 14 s (32 k-points, light settings) to 25 s (48 k-points) on 4 vCPUs (Intel Xeon), summing to 56 s.", "r²SCAN+U single point, 4 runs (36 atoms, 16 k-points, spin-polarised, light settings): 7 to 21 s each on 16 vCPUs (Intel Xeon), summing to 60 s.", "r²SCAN+U relaxation, 3 runs (18 atoms, spin-polarised): from 17 s (196 k-points, 2 steps) to 24 s (48 k-points, 8 steps) on 16 vCPUs (Intel Xeon), summing to 64 s.", "r²SCAN+U single point (18 atoms, 32 k-points, light settings): 14 s on 4 vCPUs (Intel Xeon).", "r²SCAN+U single point with band energies, 3 runs (18 atoms, 196 k-points, spin-polarised): from 10 s (bands at 12 k-points) to 24 s (bands at 51 k-points) on 16 vCPUs (Intel Xeon), summing to 54 s.", "r²SCAN+U single point with band energies (18 atoms, 32 k-points, bands at 14 k-points, spin-polarised): 19 s on 4 vCPUs (Intel Xeon).", "r²SCAN+U+SOC single point with band energies (18 atoms, 32 k-points, bands at 14 k-points): 16 s on 16 vCPUs (Intel Xeon).", "Together these used 59 vCPU-minutes."]}}